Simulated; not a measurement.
{"reaction": "Si(OMe)3(acac) → Si(OMe)2(acac) + OMe", "what": "Loss of OMe from (acetylacetonato)trimethoxysilane as a radical, in the gas", "ligands": {"OMe": "methoxo", "acac": "acetylacetonato"}, "about": "Each species is calculated as one uncharged molecule in vacuum, in its lowest form found, whatever its form in a real solid, liquid or vapour. Molecules are chosen to fill series, and some have never been made.", "series": ["Loss of X from Si(acac)X3 as a radical, in the gas", "Loss of OMe from Si(OMe)3Z as a radical, in the gas"], "method": {"program": "The DFT code, in Gaussian basis sets, with all electrons and scalar relativity (X2C).", "structures": "Shapes, conformers and spins were searched with the learned potential OrbMol-v2. The lowest few of each spin were then relaxed in PBE0-D3(BJ), which also gave the harmonic vibrations. That used x2c-TZVPPall on C and H, and the energies' basis on other atoms.", "energies": "Single points on those structures, each with a search for lower electronic states, in x2c-TZVPPall (quadruple zeta from K on) with added diffuse functions, and with no counterpoise correction. Open shells are unrestricted, and so is a singlet where that lowers it. Each species has the spin that is lowest in ωB97M-V, which is the main method. ωB97M(2) is a double hybrid.", "CCSD(T)": "On restricted Hartree–Fock orbitals, in x2c-TZVPPall, plus MP2's change on going to x2c-QZVPPall with added diffuse functions. Hf to Hg instead have cc-pwCVTZ-PP and cc-pwCVQZ-PP, with core potentials. The valence is correlated, with any shells just under it, and the rest is frozen. It isn't extrapolated to a complete basis.", "thermal_terms": "An ideal gas at 1 bar, of rigid rotors with PBE0-D3(BJ)'s unscaled harmonic vibrations. The entropy of modes under about 100 cm⁻¹ is damped by Grimme's formula. Only one conformer counts, so entropies and free energies of floppy molecules are rough. All the methods share these terms, and the spin–orbit shift.", "charges_and_bond_orders": "Intrinsic charges and spin populations come from the DFT code's own form of intrinsic atomic orbitals, and bond orders are Wiberg–Mayer indices in similar orbitals.", "spin_orbit_coupling": "Only degenerate radicals' first-order lowering is counted, from their PBE0 orbitals, or for a free atom from the DFT code's built-in PBE atom."}, "check_against_measurements": "This reaction counts as unchecked, as the check had too few cases like it. On 36 measured main-group bond enthalpies (nearly all to H, halogens or alkyls, and none of them to Ga or In), ωB97M-V is off by a mean of 10 kJ/mol (3.1%), and passes the marks that were set beforehand.", "check_of_the_search": "Of 139 random reactions that were searched again, with 2.5 times the effort and other random starts, 0 of 263 species and 2 of 32 saddles came out over 4 kJ/mol lower. The largest fall in a barrier was 41 kJ/mol (13%). The reaction enthalpies moved by a mean of 0.1 kJ/mol (0.04%). That leaves out 1 whose repeat hadn't ended.", "products_less_reactants": {"enthalpy_at_298_K_kJ_per_mol": {"ωB97M-V": 294.9, "PBE0-D3(BJ)": 269.6, "r²SCAN-D4": 270.2, "ωB97M(2)": 302.5, "CCSD(T)": 295.3}, "agreement": "The 5 values agree on its sign. They span 33 kJ/mol, or 11% of ωB97M-V's.", "its_parts_kJ_per_mol": {"ωB97M-V electronic energy": 313.8, "spin–orbit shift": -0.8, "PBE0-D3(BJ) zero-point energy": -21.4, "heating to 298 K": 3.3}, "PBE0-D3(BJ)_entropy_at_298_K_J_per_mol_K": 187, "ωB97M-V_Gibbs_energy_at_1_bar_kJ_per_mol": {"298 K": 239, "500 K": 201, "700 K": 163}, "D3(BJ)_dispersion's_part_of_PBE0's_value_kJ_per_mol": 12.8}, "the_broken_bond_in_PBE0-D3(BJ)": {"ligand": "OMe", "distances_Å": {"Si–O": 1.668}, "bond_order": 0.68, "relaxed_force_constant_N_per_m": 386, "ligand's_intrinsic_charge_e": -0.51, "ligand's_Bader_charge_e": -0.82, "electronic_energy_to_part_the_unrelaxed_fragments_kJ_per_mol": 504, "their_relaxation_afterwards_kJ_per_mol": {"the rest": -211, "the ligand": -4}}, "ceilings_on_the_rate": {"method": "A rough ceiling, as no path was searched: the equilibrium constant, times the rate at which the two products would rejoin if every collision of hard spheres 5 Å across did so, and at most kT/h. A barrier to rejoining, a change of spin or the need to line up makes the real rate lower, perhaps by powers of ten. It's the forward rate alone, in the high-pressure limit, so a small molecule at a reactor's pressure can be far slower, and a surface far faster. The rates aren't checked against measurements, and an error of 10 kJ/mol changes one 8-fold at 300 °C. The methods share their entropies, whose error can be tenfold too, and isn't in the spread.", "200 °C": {"log10_of_the_rate_per_s": {"ωB97M-V": -12.8, "PBE0-D3(BJ)": -10.1, "r²SCAN-D4": -10.1, "ωB97M(2)": -13.7, "CCSD(T)": -12.9}, "spread_across_methods_in_powers_of_ten": 3.6, "in_ωB97M-V": {"set_by": "the products' parting", "ΔH_kJ_per_mol": 294, "log10_of_the_prefactor_of_exp(−ΔH/RT)_per_s": 19.6}}, "300 °C": {"log10_of_the_rate_per_s": {"ωB97M-V": -7.2, "PBE0-D3(BJ)": -4.9, "r²SCAN-D4": -4.9, "ωB97M(2)": -7.9, "CCSD(T)": -7.2}, "spread_across_methods_in_powers_of_ten": 3.0, "in_ωB97M-V": {"set_by": "the products' parting", "ΔH_kJ_per_mol": 293, "log10_of_the_prefactor_of_exp(−ΔH/RT)_per_s": 19.5}}, "400 °C": {"log10_of_the_rate_per_s": {"ωB97M-V": -3.2, "PBE0-D3(BJ)": -1.3, "r²SCAN-D4": -1.3, "ωB97M(2)": -3.8, "CCSD(T)": -3.3}, "spread_across_methods_in_powers_of_ten": 2.6, "in_ωB97M-V": {"set_by": "the products' parting", "ΔH_kJ_per_mol": 293, "log10_of_the_prefactor_of_exp(−ΔH/RT)_per_s": 19.5}}}, "species": [{"species": "Si(OMe)3(acac)", "name": "(acetylacetonato)trimethoxysilane", "formula": "C8H16O5Si", "spin": "singlet", "starts_relaxed": {"by the learned potential": 32, "by DFT, until clearly higher": 4}, "in_PBE0-D3(BJ)": {"bonds_to_the_centre": [{"ligand": "OMe", "count": 2, "distances_Å": {"Si–O": 1.64}, "bond_order": 0.76, "relaxed_force_constant_N_per_m": 429, "ligand's_intrinsic_charge_e": -0.46}, {"ligand": "OMe", "count": 1, "distances_Å": {"Si–O": 1.668}, "bond_order": 0.68, "relaxed_force_constant_N_per_m": 386, "ligand's_intrinsic_charge_e": -0.51}, {"ligand": "acac", "count": 1, "binds": "by 2 of its 2 possible donor atoms", "distances_Å": {"Si–O": [1.749, 1.936]}, "sum_of_those_bonds'_orders": 0.93, "ligand's_intrinsic_charge_e": -0.33}], "angles_degrees": {"O–Si–O": [82, 87, 88, 92, 96, 115, 116, 127, 177]}, "centre's_charge_e": {"intrinsic": 1.77, "Bader": 3.28}, "dipole_moment_D": 4.9, "highest_filled_level_eV": -7.01, "orbital_gap_eV": 5.18, "zero_point_energy_kJ_per_mol": 640.0, "entropy_at_298_K_J_per_mol_K": 562, "strongest_harmonic_infrared_bands_[cm⁻¹,km/mol]": [[726, 214], [1159, 387], [1230, 187], [1596, 627], [1682, 423]], "atoms_Å": "Si 0.000 0.000 0.000; C 0.433 1.903 1.980; O 0.840 0.990 1.002; H -0.073 1.408 2.813; H -0.241 2.665 1.576; H 1.327 2.403 2.361; C 2.326 0.246 -1.366; O 1.331 -0.572 -0.827; H 3.076 -0.386 -1.848; H 1.923 0.932 -2.123; H 2.819 0.844 -0.593; C 0.008 -2.709 0.148; O -0.631 -1.473 0.370; H 0.968 -2.765 0.664; H -0.650 -3.491 0.533; H 0.188 -2.883 -0.915; C -3.894 0.881 1.328; C -2.742 0.791 0.384; O -1.611 0.601 0.890; C -2.932 0.937 -1.001; C -1.842 0.978 -1.836; C -1.961 1.292 -3.285; O -0.630 0.771 -1.438; H -3.629 1.530 2.163; H -4.800 1.240 0.846; H -4.076 -0.115 1.740; H -3.920 1.112 -1.399; H -1.335 2.156 -3.517; H -1.575 0.453 -3.866; H -2.989 1.496 -3.575"}}, {"species": "Si(OMe)2(acac)", "name": "(acetylacetonato)dimethoxosilicon", "formula": "C7H13O4Si", "spin": "doublet", "⟨S²⟩_in_ωB97M-V": 0.778, "starts_relaxed": {"by the learned potential": 32, "by DFT, until clearly higher": 2}, "in_PBE0-D3(BJ)": {"bonds_to_the_centre": [{"ligand": "OMe", "count": 2, "distances_Å": {"Si–O": 1.611}, "bond_order": 0.8, "relaxed_force_constant_N_per_m": 523, "ligand's_intrinsic_charge_e": -0.44}, {"ligand": "acac", "count": 1, "binds": "by 2 of its 2 possible donor atoms", "distances_Å": {"Si–O": [1.635, 1.644]}, "sum_of_those_bonds'_orders": 1.44, "ligand's_intrinsic_charge_e": -0.97}], "angles_degrees": {"O–Si–O": [106, 108, 109, 112, 113]}, "centre's_charge_e": {"intrinsic": 1.85, "Bader": 3.28}, "centre's_intrinsic_spin_population": 0.0, "dipole_moment_D": 1.31, "highest_filled_level_eV": -4.2, "orbital_gap_eV": 3.29, "zero_point_energy_kJ_per_mol": 523.1, "entropy_at_298_K_J_per_mol_K": 516, "strongest_harmonic_infrared_bands_[cm⁻¹,km/mol]": [[1059, 241], [1156, 464], [1223, 317], [1334, 153], [1425, 156]], "atoms_Å": "Si 0.000 0.000 0.000; C 1.042 -1.405 -2.031; O 1.070 -0.285 -1.171; H 0.157 -1.384 -2.673; H 1.047 -2.338 -1.463; H 1.931 -1.367 -2.659; C -1.026 -1.469 1.980; O -0.122 -1.333 0.904; H -0.763 -0.794 2.799; H -2.052 -1.261 1.663; H -0.970 -2.496 2.341; C 0.693 3.601 1.417; C -0.054 2.531 0.723; O 0.512 1.290 0.865; C -1.218 2.698 -0.003; C -1.921 1.693 -0.637; C -3.170 1.866 -1.407; O -1.490 0.392 -0.576; H 0.773 3.392 2.488; H 1.715 3.678 1.032; H 0.200 4.564 1.288; H -1.612 3.703 -0.080; H -3.980 1.262 -0.983; H -3.042 1.539 -2.444; H -3.482 2.910 -1.410"}}, {"species": "OMe", "name": "methoxyl radical", "formula": "CH3O", "smiles": "C[O]", "spin": "doublet", "⟨S²⟩_in_ωB97M-V": 0.754}], "run_times": ["search over shapes, conformers and spins, with the learned potential OrbMol-v2, 3 runs (5 to 30 atoms): 16 to 192 s each on 4 vCPUs (AMD EPYC).", "PBE0-D3(BJ) relaxations and vibrations, in the DFT code, 2 runs (25 to 30 atoms): 195 to 341 s each on 16 vCPUs (AMD EPYC).", "single points in four functionals, with PBE0's charges and bond orders, in the DFT code, 2 runs (25 to 30 atoms): 100 to 143 s each on 16 vCPUs (AMD EPYC).", "PBE0-D3(BJ) relaxations and vibrations, in the DFT code (5 atoms): 26 s on 4 vCPUs (AMD EPYC).", "single points in four functionals, with PBE0's charges and bond orders, in the DFT code (5 atoms): 17 s on 4 vCPUs (AMD EPYC).", "CCSD(T) in a triple-zeta basis, and MP2 in a quadruple-zeta one, in the DFT code, 2 runs (25 to 30 atoms): 45 to 69 s each on one H200.", "CCSD(T) in a triple-zeta basis, and MP2 in a quadruple-zeta one, in the DFT code (5 atoms): 16 s on 4 vCPUs (AMD EPYC).", "PBE0-D3(BJ) single points of the two unrelaxed fragments, in the DFT code (25 atoms): 22 s on 8 vCPUs (AMD EPYC)."]}